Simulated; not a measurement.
{"formula": "Nb2Ni3Si", "space_group": "P6_3/mmc", "property": "magnetic ground state among collinear orders", "method": {"name": "r²SCAN", "program": "dft", "known_error": "On metals of V to Ni other than oxides and halides in our tests, it told rightly whether a magnet has a net moment or is an antiferromagnet in 82 of 96, made strong magnets' net moments 14% too large on average, and gave moments to 13 of 22 that have no magnetic order. Its competing phases and elements may have used any of our builds. Put on one zero, their energies agreed within 0.13 meV per atom in nine of ten, but about one magnetic run in fifty ended in another state."}, "notes": ["The moments are spins alone, and a site's is that within a sphere whose radius is about 0.4 of its atom's shortest bond.", "The polarisation is averaged over about 0.1 eV.", "Moments that are too large can reverse the polarisation's sign, as they do in iron.", "In our tests r²SCAN made most magnetic metals' net moments too large, a few by over half. A weak moment can be several times too large, and even a large one may not be real."], "caution": "Some of these results are doubtful; see the notes after them.", "structure": {"cell": {"a": 4.848, "c": 7.624}, "sites": [["Nb", "4f", "1/3", "2/3", 0.0632], ["Ni", "6h", 0.8314, 0.6628, 0.25], ["Si", "2a", 0, 0, 0]], "relaxed_in": "r²SCAN", "starting_structure": "a calculated one from the Materials Project"}, "values": {"magnetic_order": "ferromagnetic", "kind_of_order_is_decided_in_this_method": true, "net_moment_μB_per_formula_unit": 3.04, "magnetisation_T": 0.46, "site_moments_μB": {"Nb": 0.56, "Ni": 0.56}, "spin_polarisation_at_fermi_level_percent": 16, "list_of_orders": [{"order": "parallel spins", "energy_meV_per_magnetic_atom": 0}, {"order": "spins opposed in half of the Nb–Ni pairs at 2.76 Å and none at 2.81 Å", "energy_meV_per_magnetic_atom": 18.8}, {"order": "spins opposed in all of the Nb–Ni pairs at 2.76 Å and none at 2.81 Å (0.4 μB on Nb and 0.3 μB on Ni)", "energy_meV_per_magnetic_atom": 29}, {"order": "spins opposed in none of the Nb–Ni pairs at 2.76 Å and half at 2.81 Å (0.3 μB on Nb and 0.2 μB on only 2/3 of the Ni)", "energy_meV_per_magnetic_atom": 31}]}, "ground_state": {"method": "r²SCAN", "program": "dft", "energy_above_hull_meV_per_atom": 9}, "notes_on_the_results": {"notes": ["By their coarse meshes of k-points, the list's energies can be several meV off.", "This is the lowest state found from 12 collinear starts. The list's distances and energies, per Nb or Ni atom, are from rougher runs with fewer k-points, on the structure relaxed from parallel spins. With the two compared states relaxed and with the full k-points, the best other state lies 18.7 meV per Nb or Ni atom higher. The list leaves out the state without moments, which lies at +40."]}}